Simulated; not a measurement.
{"formula": "Ta3C2", "space_group": "P-3m1", "property": "electric field gradients and quadrupole couplings", "method": {"name": "r²SCAN", "program": "dft", "known_error": "In our tests on 74 crystals, 83 quadrupole couplings of various elements lay typically 10% from the measured ones, and within 25% four times in five, though small ones can be far off."}, "notes": ["The gradients are for atoms at rest. Vzz is the tensor's principal value of largest size. A coupling is the size of eQVzz/h, for the isotope's tabulated quadrupole moment Q (Stone, IAEA, INDC(NDS)-0833, 2021). A site's number counts its element's sites in the structure's order.", "Spin–orbit coupling is left out, which can move the gradients at and beside Ta. In our tests it moved some heavy elements' by next to nothing, and Bi's in Bi₂Se₃ by over half."], "caution": "Some of these results are doubtful; see the notes after them.", "values": {"sites": {"Ta1": {"Vzz_1e21_V_per_m2": -1.61, "asymmetry": 0.0, "Vzz_axis": "along c", "isotope": "181Ta", "quadrupole_coupling_size_MHz": 123, "highest_NQR_line_MHz": 26.4}, "Ta2": {"Vzz_1e21_V_per_m2": -5.34, "asymmetry": 0.0, "Vzz_axis": "along c", "isotope": "181Ta", "quadrupole_coupling_size_MHz": 409, "highest_NQR_line_MHz": 87.7}, "C": {"Vzz_1e21_V_per_m2": 0.42, "asymmetry": 0.0}}}, "structure": {"cell": {"a": 3.131, "c": 7.544}, "sites": [["Ta", "1a", 0, 0, 0], ["Ta", "2d", "1/3", "2/3", 0.3315], ["C", "2d", "1/3", "2/3", 0.8256]], "relaxed_in": "r²SCAN", "starting_structure": "a calculated one from the Alexandria database"}, "ground_state": {"method": "r²SCAN", "program": "dft", "energy_above_hull_meV_per_atom": 99, "magnetic_order": "none"}, "notes_on_the_results": {"notes": ["By Löwdin's projections, Ta1's d orbitals hold 3.82 electrons, and dxy + dx²−y² − (dxz + dyz)/2 − dz² is +0.03, with z along the axis of Vzz; Ta2's d orbitals hold 3.91 electrons, and dxy + dx²−y² − (dxz + dyz)/2 − dz² is −0.12, with z along the axis of Vzz. These counts move charge from anions to cations, so they compare only between sites with like neighbours, and to about 0.03 electron. A positive imbalance makes Vzz more positive, but uneven p orbitals, which aren't counted, often outweigh it.", "At C, a coarser mesh of k-points may change the gradient by up to a quarter, or by 0.04 × 10²¹ V/m² where it is small.", "The remaining notes are on the crystal's structure and ground state.", "Another structure of this formula, one from Alexandria in space group R-3m, lies 96 meV per atom below the crystal."]}, "run_times": {"this_property": ["r²SCAN single point with electric field gradients (5 atoms, 6,561 k-points): 7 s on 16 vCPUs (AMD EPYC).", "r²SCAN single point with electric field gradients (5 atoms, 3,087 k-points): 9 s on 4 vCPUs (AMD EPYC).", "r²SCAN single point (5 atoms, 1,701 k-points): 10 s on 4 vCPUs (Intel Xeon).", "Together these used 3.1 vCPU-minutes."]}}